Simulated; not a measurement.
{"formula": "La6As5Te", "space_group": "C2/m", "property": "orbital make-up of the electronic states", "method": {"name": "r²SCAN+rVV10, with Löwdin's projections of the states", "program": "our DFT code", "known_error": "In our tests on 61 crystals, our DFT code and VASP agreed within 0.05 eV on a centre and 1 point on a share nine times in ten, but another choice of orbitals often changes a share by 10 to 60% of itself, and typically moves a centre by 0.1 eV, or by 0.3 for an early metal's d and 0.7 for a metal's p."}, "notes": ["Our DFT code projects the states on free atoms' orbitals, made orthogonal by Löwdin's method, and our own script averages over energy, so counts and shares are approximate.", "A shell's centre is the mean energy of the middle 80% of its filled states, over all its element's atoms, and its marks are the means around their 10% and 90% points. Its count includes its share of the bonds, so a formally empty shell has one too.", "Energies are from the Fermi level, and states are counted down to −12 eV, or −17 for La 5d, As 4s, As 4p, Te 5s and Te 5p. A shell may have gaps between its marks, so its centre is a mean and needn't be a level. Weight in a distant band can pull a mark far out, and the centre too.", "Densities of states are of both spins, and are converged to about 5%, except beside narrow peaks and in dips. Those at the Fermi level are averaged over about 0.1 eV, so beside a steep edge they take in its tail.", "The rest of the states lies in shells that aren't named, such as most elements' outer s, or in no orbital, as between the atoms. Most metals' empty p shells aren't projected on, so their neighbours' counts and shares take in part of that weight.", "The d shell of La is wide enough to take in part of the neighbours' states, so its weight in the filled states and at the Fermi level can be too high.", "The f shell of La is empty in the free atom, so its count is mixed in from other states, and its weight in the filled states and at the Fermi level depends much on the projection.", "These states are calculated without spin–orbit coupling, which would split Te 5p."], "structure": {"cell": {"a": 7.621, "b": 13.199, "c": 7.614, "beta": 109.51}, "sites": [["La", "4i", 0.2395, 0, 0.7574], ["La", "8j", 0.2409, 0.1733, 0.2432], ["As", "2a", 0, 0, 0], ["As", "4g", 0, 0.3368, 0], ["As", "4h", 0, 0.1672, 0.5], ["Te", "2d", 0, 0.5, 0.5]], "relaxed_in": "r²SCAN+rVV10", "starting_structure": "a calculated one from the Alexandria database"}, "values": {"filled_shells": {"La 5d": {"electrons_per_atom": 1.9, "centre_eV": null, "lower_mark_eV": null, "upper_mark_eV": -1.2}, "La 4f": {"electrons_per_atom": 0.2, "centre_eV": -1.99, "lower_mark_eV": -5.0, "upper_mark_eV": -1.0}, "As 4s": {"electrons_per_atom": 1.5, "centre_eV": -10.24, "lower_mark_eV": -10.5, "upper_mark_eV": -10.0}, "As 4p": {"electrons_per_atom": 3.8, "centre_eV": -2.26, "lower_mark_eV": -3.2, "upper_mark_eV": -1.6}, "Te 5s": {"electrons_per_atom": 1.6, "centre_eV": -11.79, "lower_mark_eV": -11.8, "upper_mark_eV": -11.4}, "Te 5p": {"electrons_per_atom": 4.4, "centre_eV": -3.55, "lower_mark_eV": -4.0, "upper_mark_eV": -2.2}}, "states_at_the_fermi_level_per_eV_per_atom": 0.21, "mean_states_per_eV_per_atom_in_ranges_from_the_fermi_level": {"−1.5 to 0 eV": 0.17, "−0.3 to 0 eV": 0.17, "0 to 0.3 eV": 0.27, "0 to 1.5 eV": 0.57}, "shares_at_the_fermi_level_percent": {"La 5d": 76, "As 4p": 10, "La 4f": 9, "Te 5p": 2, "the rest": 3}, "states_at_the_fermi_level_per_eV_per_atom_of_its_element": {"La 5d": 0.32, "La 4f": 0.039, "As 4s": 0.001, "As 4p": 0.052, "Te 5s": 0.001, "Te 5p": 0.039}}, "ground_state": {"method": "r²SCAN+rVV10", "program": "our DFT code", "energy_above_hull_meV_per_atom": 0, "magnetic_order": "none"}, "notes_on_the_results": {"notes": ["Part of La 5d lies far down, among the s bands, which pull its lower mark down to −8.4 eV, and can pull its centre too, which comes out at −2.83 eV, so neither is given as a value.", "Within 1.5 eV of the Fermi level the density of states, per eV and atom and averaged over about 0.1 eV, is highest (1.16) at the upper end of that range. Within 1.5 eV of the Fermi level it is lowest (0.002) at −0.85 eV."]}, "run_times": {"this_property": ["Our DFT code, r²SCAN+rVV10 single point with density of states (12 atoms, 180 k-points, 1,089-point k-mesh for the density of states): 79 s on 16 vCPUs (AMD EPYC)."]}}